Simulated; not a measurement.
{"formula": "SrPd2Si2", "space_group": "I4/mmm", "property": "thermal expansion", "method": {"name": "the quasi-harmonic approximation to first order (Grüneisen's relation), by finite displacements in r²SCAN", "program": "The DFT code for the forces and stresses, with our own scripts for the phonons and their sums", "known_error": "In our test of r²SCAN on 24 metals, mostly elements, the mean coefficient near 300 K was typically 10% from the measured one, and nine in ten were within 27%, while along an axis r²SCAN and PBEsol differed by up to 7 × 10⁻⁶/K in seven metals, and by 17 in a layered one."}, "notes": ["The phonons are frozen waves at 3 special wavevectors, in supercells of up to 20 atoms, with the crystal pulled and pushed by up to 0.8%.", "The modes and the stiffness are kept as at 0 K, so above 300 K a real crystal's coefficient usually rises further than these do.", "The full quasi-harmonic approximation, which lets the crystal soften as it swells, is no surer than the first order. Here the full approximation takes each frequency as a straight line in the strain. In our test on seven cubic crystals, a fifth to a third of its rise over the first-order value came from that simplification.", "In our test, a finer set of wavevectors typically moved the Grüneisen parameter of a group of modes by under 0.1, but by up to 0.4, and its mean frequency by up to 6%.", "The listed modes are at the volume of 0 K, and their Grüneisen parameters are for pressure from all sides. A single mode's is less sure than a group's, above all at a low frequency.", "In a metal the axes are much less sure than their mean.", "Left out are defects, melting and other changes of phase, and any anharmonicity beyond the modes' shift with strain.", "A mean coefficient is over the directions, and at one temperature unless a range is named. The bulk moduli are Reuss's bound. Those at 0 and 300 K are the static lattice's at those temperatures' volumes, so they have only the softening that comes from swelling. The modes are grouped by frequency, and their Grüneisen parameters are weighted by heat capacity. Those, the thermal pressures and any compliances are at the volume of 0 K with zero-point motion, and the mean coefficient is the thermal pressure over three times the modulus there.", "Wavevectors q are in the reciprocal axes of the conventional cell."], "caution": "Some of these results are doubtful; see the notes after them.", "structure": {"cell": {"a": 4.313, "c": 9.949}, "sites": [["Sr", "2a", 0, 0, 0], ["Pd", "4d", 0, 0.5, 0.25], ["Si", "4e", 0, 0, 0.3733]], "relaxed_in": "r²SCAN", "starting_structure": "a calculated one from the Materials Project"}, "values": {"mean_linear_expansion_at_300_K_1e-6_per_K": 13.6, "expansion_by_axis_at_300_K_1e-6_per_K": {"a": 19.6, "b": 19.6, "c": 1.6}, "thermal_pressure_by_axis_at_300_K_MPa_per_K": {"a": 4.4, "b": 4.4, "c": 3.1}, "compliances_at_0_K_per_TPa": {"S11 + S12": 7.08, "S13": -3.73, "S33": 11.0}, "mean_linear_expansion_by_temperature_1e-6_per_K": {"100 K": 9.0, "200 K": 12.6, "300 K": 13.6, "400 K": 14.0, "500 K": 14.2, "700 K": 14.3, "1000 K": null, "1300 K": null}, "mean_linear_expansion_from_300_to_1000_K_1e-6_per_K": null, "fully_quasi_harmonic_expansion_at_300_K_1e-6_per_K": 14.8, "mean_gruneisen_parameter_at_300_K": 1.88, "mean_frequency_by_third_of_the_modes_cm-1": {"lowest": 90, "middle": 152, "highest": 274}, "gruneisen_parameter_by_third_of_the_modes": {"lowest": 2.0, "middle": 1.7, "highest": 2.0}, "part_of_mean_expansion_by_third_of_the_modes_1e-6_per_K": {"lowest": 4.9, "middle": 4.2, "highest": 4.5}, "thermal_pressure_at_300_K_MPa_per_K": 4.0, "zero_point_swelling_percent_of_volume": 0.54, "volume_at_300_K_Å3_per_atom": 18.77, "density_at_300_K_g_per_cm3": 6.31, "static_bulk_modulus_GPa": 100, "bulk_modulus_at_0_K_GPa": 98, "bulk_modulus_at_300_K_GPa": 94, "heat_capacity_at_constant_pressure_at_300_K_J_per_K_mol_atoms": 24.2, "specific_heat_at_300_K_J_per_g_K": 0.34, "electrons_part_of_heat_capacity_J_per_K_mol_atoms": 0.4, "calculated_wavevectors": [{"at": "q = (1/4, 0, 1/4)", "percent_of_zone": 25.0, "modes_as_cm-1_and_gruneisen_parameter": [[46, 1.5], [56, 1.3], [92, 2.2], [94, 2.9], [102, 2.5], [113, 1.6], [127, 2.0], [130, 1.9], [148, 1.6], [247, 1.39], [263, 2.36], [269, 1.66], [278, 2.86], [285, 1.36], [294, 1.63]]}, {"at": "q = (1/4, 0, 3/4)", "percent_of_zone": 25.0, "modes_as_cm-1_and_gruneisen_parameter": [[72, 1.5], [73, 1.3], [89, 3.0], [97, 3.4], [100, 2.1], [117, 1.5], [121, 1.9], [133, 1.9], [144, 1.7], [243, 1.41], [262, 3.76], [268, 1.68], [272, 1.62], [279, 1.41], [289, 1.56]]}, {"at": "q = (1/2, 1/4, 1/4)", "percent_of_zone": 50.0, "modes_as_cm-1_and_gruneisen_parameter": [[90, 1.9], [92, 1.9], [99, 1.4], [103, 2.2], [111, 1.5], [120, 1.6], [126, 1.9], [139, 1.7], [143, 1.9], [231, 1.67], [251, 4.83], [264, 1.69], [271, 1.5], [284, 1.34], [292, 1.11]]}]}, "ground_state": {"method": "r²SCAN", "program": "dft", "energy_above_hull_meV_per_atom": 0, "magnetic_order": "none"}, "notes_on_the_results": {"notes": ["The wavevectors were chosen by the learned potentials PET-OMAD and PET-MAD, which give 14.3 and 13.9 × 10⁻⁶/K for the mean coefficient at 300 K, on structures that the potentials relaxed and DFT didn't. In our tests such a set typically missed a denser one's mean coefficient by 1%, and one time in ten by 4%, and an axis by three times as much.", "By 1000 K its length along an axis has changed by over 1.7%, beyond which this first-order theory isn't trusted. At face value, and if the crystal stays solid, its mean coefficients in 10⁻⁶/K are 14.4 at 1000 K, 14.4 at 1300 K and an average of 14.2 from 300 to 1000 K, none of which is counted as a result.", "No mode at these wavevectors has a negative Grüneisen parameter.", "In DFT the crystal has no imaginary mode at the wavevectors that were calculated for these numbers, near the volume that zero-point motion gives it. The electrons are smeared by 0.25 eV, which can hide an instability that comes from states near the Fermi level. The crystal is stable throughout the zone in the learned potentials PET-OMAD, PET-MAD and PET-OMat, on structures that the potentials relaxed and DFT didn't.", "A separate calculation of its harmonic spectrum, by frozen waves, found no imaginary mode at its own wavevectors."]}, "run_times": {"this_property": ["The learned potential PET-OMAD, relaxation, and quasi-harmonic phonons in supercells (5-atom unit cell): 43 s on 4 vCPUs (AMD EPYC).", "The learned potential PET-MAD, relaxation, and quasi-harmonic phonons in supercells (5-atom unit cell): 45 s on 4 vCPUs (AMD EPYC).", "The learned potential PET-OMat, relaxation, and quasi-harmonic phonons in supercells (5-atom unit cell): 42 s on 4 vCPUs (AMD EPYC).", "r²SCAN single point, 12 runs (5 atoms, 972 k-points): 8 to 12 s each on 4 vCPUs (Intel Xeon), summing to 1.9 min.", "r²SCAN single point, 72 runs (20 atoms): from 10 s (70 k-points) to 50 s (96 k-points) on 16 vCPUs, summing to 28 min.", "Together these used 7.7 vCPU-hours."]}}